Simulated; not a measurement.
{"formula": "Ag4Sn2Te5", "space_group": "R-3m", "property": "Mössbauer parameters", "of": {"nucleus": "119Sn"}, "method": {"name": "r²SCAN+rVV10", "program": "dft", "known_error": "In our tests its isomer shifts missed 27 measured ones by 0.12 mm/s on average, and its splittings were typically a quarter off, and too large for tin(II)."}, "notes": ["The parameters are for atoms at rest. Velocities are for the γ ray of 23.87 keV. The splitting has the sign of eQVzz, for the excited level's tabulated quadrupole moment Q of −132 mb (Stone, IAEA, INDC(NDS)-0833, 2021).", "The isomer shift is against CaSnO₃ or SnO₂, from the density at the nucleus by a straight line that is fitted to the measured shifts of 27 sites. How well it ranks similar crystals hasn't been tested.", "Spin–orbit coupling is left out, which can move the gradients at and beside Sn and Te. In our tests it moved some heavy elements' by next to nothing, and Bi's in Bi₂Se₃ by over half."], "values": {"sites": {"Sn": {"isomer_shift_mm_per_s": 3.33, "quadrupole_splitting_mm_per_s": -0.08, "Vzz_1e21_V_per_m2": 0.99, "asymmetry": 0, "Vzz_axis": "along c"}}}, "structure": {"cell": {"a": 4.379, "c": 57.827}, "sites": [["Ag", "6c", 0, 0, 0.0856], ["Ag", "6c", 0, 0, 0.1815], ["Sn", "6c", 0, 0, 0.3656], ["Te", "3a", 0, 0, 0], ["Te", "6c", 0, 0, 0.1322], ["Te", "6c", 0, 0, 0.2695]], "relaxed_in": "r²SCAN+rVV10", "starting_structure": "a calculated one from the Alexandria database"}, "ground_state": {"method": "r²SCAN+rVV10", "program": "dft", "energy_above_hull_meV_per_atom": 87, "magnetic_order": "none"}, "notes_on_the_results": {"notes": ["By Löwdin's projections, Sn's valence shell holds 1.84 s and 1.99 p electrons, of which the p orbital along the axis of Vzz holds 0.66 electrons, and the two across it 0.66 each on average. These counts move charge from anions to cations, so they compare only between sites with like neighbours, and to about 0.03 electron. In our tests an imbalance of under 0.2 electron followed the gradient poorly. In a few test crystals an s electron was worth about +3.6 mm/s of shift, and a p electron −0.4."]}, "run_times": {"this_property": ["r²SCAN+rVV10 single point with electric field gradients, 2 runs (11 atoms): 14 s (361 k-points) and 15 s (675 k-points) on 16 vCPUs (AMD EPYC).", "r²SCAN+rVV10 single point (11 atoms, 361 k-points): 20 s on 16 vCPUs (AMD EPYC).", "Together these used 13 vCPU-minutes."]}}